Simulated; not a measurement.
{"formula": "TaV2Pt", "space_group": "Ama2", "property": "magnetic ground state among collinear orders", "method": {"name": "r²SCAN", "program": "dft", "known_error": "On metals of V to Ni other than oxides and halides in our tests, it told rightly whether a magnet has a net moment or is an antiferromagnet in 82 of 96, made strong magnets' net moments 14% too large on average, and gave moments to 13 of 22 that have no magnetic order. Its competing phases and elements may have used any of our builds. Put on one zero, their energies agreed within 0.13 meV per atom in nine of ten, but about one magnetic run in fifty ended in another state."}, "notes": ["The moments are spins alone, and a site's is that within a sphere whose radius is about 0.4 of its atom's shortest bond.", "A label such as V1 counts that element's sites, in the structure's order.", "The values with spin–orbit coupling rest on a further run, with no atom moved and the spins started along c. All the others leave it out.", "Plain r²SCAN's moments in the antiferromagnetic metals that we tested were about right where the measured ones are large, but 1 to 2 μB too high where those are about 2 μB or less. Plain r²SCAN also gives moments, small or large, to many metals that have no magnetic order."], "caution": "Some of these results are doubtful; see the notes after them.", "values": {"magnetic_order": "antiferromagnetic", "kind_of_order_is_decided_in_this_method": true, "net_moment_μB_per_formula_unit": 0.0, "site_moments_μB": {"V1": [1.26, -1.26]}, "with_spin_orbit": {"sizes_of_spin_moments_μB": {"V": {"from": 0.01, "to": 1.25}}}, "without_it_on_the_same_k_points": {"sizes_of_spin_moments_μB": {"V": {"from": 0.0, "to": 1.27}}}, "list_of_orders": [{"order": "spins opposed in all of the V1–V1 pairs at 2.45 Å, half of the V1–V2 pairs at 2.95 Å and none of the V1–V1 pairs at 4.95 Å", "energy_meV_per_magnetic_atom": -85}, {"order": "the ground state's order (spins opposed in all of the V1–V1 pairs at 2.45 Å and none at 4.95 Å)", "energy_meV_per_magnetic_atom": -84}, {"order": "spins opposed in all of the V1–V1 pairs at 2.45 Å and all at 4.95 Å", "energy_meV_per_magnetic_atom": -36}, {"order": "parallel spins (0.4 μB on V)", "energy_meV_per_magnetic_atom": 0}]}, "structure": {"cell": {"a": 4.92, "b": 7.016, "c": 6.987}, "sites": [["Ta", "4b", 0.25, 0.1288, 0], ["V", "4a", 0, 0, 0.3823], ["V", "4b", 0.25, 0.3808, 0.2499], ["Pt", "4b", 0.25, 0.2491, 0.6264]], "relaxed_in": "r²SCAN", "starting_structure": "a calculated one from the Open Quantum Materials Database"}, "ground_state": {"method": "r²SCAN", "program": "dft", "energy_above_hull_meV_per_atom": 7}, "notes_on_the_results": {"notes": ["By their coarse meshes of k-points, the list's energies can be several meV off.", "Spins are opposed in all of the V1–V1 pairs at 2.46 Å. The spins form alternating (100) layers, 2.5 Å apart.", "This is the lowest state found from 13 collinear starts. The list's distances and energies, per magnetic atom, are from rougher runs with fewer k-points, on the structure relaxed from parallel spins. With the two compared states relaxed and with the full k-points, this state lies 87 meV per magnetic atom below parallel spins. The order that is lowest in the list has no final run to set against this one, so the pattern of the opposed spins is in doubt. The list leaves out further states, from −8.7 up. The atoms that count as magnetic here are half of the V."]}}